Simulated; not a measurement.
{"formula": "ZnMnF5", "space_group": "P2_1/c", "property": "Bader charges", "method": {"name": "r²SCAN+U (U = 1.7 eV on Mn), with Bader's analysis of the density", "program": "our DFT code", "known_error": "In our tests on over 100 crystals, our DFT code's and VASP's mean charges of an element differed by 0.01 e in the median, and by about 0.3 e at most, in perchlorates, where our DFT code's match a calculation with all the electrons."}, "notes": ["Sites are numbered by element in the order of the structure's list, and are given only where an element's atoms differ by 0.05 e or more.", "A Bader charge is not an oxidation state: in a salt it's usually smaller, and in an alloy it also counts how the atoms share the space.", "Our own script averages the atoms' charges, and gives any maximum of the density on a bond between two like atoms of a non-metal or metalloid to those atoms.", "The remaining notes are on the crystal's structure and ground state.", "In our tests on five chlorides and bromides, the gap in r²SCAN with a U was up to 1.5 eV too narrow. We have tested no fluoride, whose gap may be several eV too narrow.", "r²SCAN+U can choose the wrong magnetic order, or give one to a crystal that really has none."], "structure": {"cell": {"a": 5.005, "b": 9.478, "c": 7.756, "beta": 110.43}, "sites": [["Zn", "4e", 0.0264, 0.0124, 0.2268], ["Mn", "4e", 0.3873, 0.2409, 0.6272], ["F", "4e", 0.0781, 0.1215, 0.6136], ["F", "4e", 0.1412, 0.112, 1.0081], ["F", "4e", 0.3038, 0.6411, 0.3455], ["F", "4e", 0.3131, 0.161, 0.3589], ["F", "4e", 0.3752, 0.6019, 0.7487]], "relaxed_in": "r²SCAN+U (U = 1.7 eV on Mn)", "starting_structure": "a calculated one from the Materials Project"}, "values": {"mean_charges_e": {"Zn": 1.56, "Mn": 2.06, "F": -0.73}, "charges_of_unlike_sites_e": {"F1": -0.72, "F2": -0.72, "F3": -0.71, "F4": -0.78, "F5": -0.69}, "mean_basin_volumes_Å3": {"Zn": 8.9, "Mn": 7.8, "F": 13.9}}, "ground_state": {"method": "r²SCAN+U", "program": "our DFT code", "energy_above_hull_meV_per_atom": 34, "magnetic_order": "antiferromagnetic"}, "run_times": {"this_property": ["Our DFT code, r²SCAN+U single point with Bader charges (56 atoms, 60 k-points, spin-polarised): 3.0 min on 16 vCPUs (Intel Xeon)."]}}